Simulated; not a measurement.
{"formula": "Pr4NS3Cl3", "space_group": "P6_3mc", "property": "refractive index and optical absorption", "method": {"name": "r²SCAN by independent particles, moved to HSE06's gap, without excitons, local fields, phonons or spin–orbit coupling", "program": "our DFT code"}, "notes": ["The 4f electrons of Pr are held in the core, so every transition from or to them is missing, and the real crystal can absorb light below these onsets.", "The onsets share the error of HSE06's gap. In our tests on six semiconductors with 4f electrons in the core, HSE06's gap was narrower than the measured one, mostly an edge of absorption, by 0.35 eV on average and by up to 0.6.", "Coordinates of k are in the reciprocal axes of the conventional cell.", "The remaining notes are on the crystal's structure and ground state.", "Pr is calculated as trivalent, with its 4f electrons held in the core, so their moment and levels are left out. Its PAW file is pslibrary's, regenerated with an added f projector that was set by agreement with VASP.", "The gap in r²SCAN is usually too narrow, but the 4f levels that are left out, above all Pr's and Tb's, can really lie inside a wide gap, and make the real one narrower still."], "values": {"refractive_index_at_long_wavelengths": 2.3, "electronic_permittivity": 5.27, "refractive_index_at_589_nm": 2.4, "refractive_index_at_589_nm_by_polarisation": {"across c": 2.38, "along c": 2.44}, "birefringence_at_long_wavelengths": 0.047, "birefringence_at_589_nm": 0.059, "abbe_number": 18, "onset_of_direct_absorption_at_1_per_μm_eV": 4.1, "onset_above_band_gap_eV": 0.1, "onset_of_direct_absorption_at_10_per_μm_eV": 4.24, "direct_absorption_at_589_nm_per_μm": 0, "efficiency_of_an_ideal_solar_cell_0.5_μm_thick_by_direct_absorption_percent": 0.0}, "structure": {"cell": {"a": 9.407, "c": 6.938}, "sites": [["Pr", "2b", "1/3", "2/3", 0], ["Pr", "6c", 0.2014, 0.7986, 0.4639], ["N", "2b", "1/3", "2/3", 0.3438], ["S", "6c", 0.4682, 0.5318, 0.743], ["Cl", "6c", 0.1312, 0.8688, 0.0729]], "relaxed_in": "r²SCAN", "starting_structure": "a measured one from the Crystallography Open Database"}, "ground_state": {"method": "r²SCAN", "program": "our DFT code", "energy_above_hull_meV_per_atom": 0, "magnetic_order_without_4f_moments": "none"}, "notes_on_the_results": {"notes": ["Every transition is moved up by 0.58 eV, which makes the least direct gap 4.00 eV, as in HSE06. That is also its band gap.", "The transition across r²SCAN's least direct gap, at a point near k = (0.09, 0.01, 0), is forbidden or nearly so: its Kane energy 2|p|²/m is under 0.01 eV. The first transition at that point whose mean Kane energy is 1 eV or more lies 0.26 eV higher.", "The polarisations' onsets lie close together: their spread, from where one reaches 1 per μm to where all do, is 0.04 eV.", "Up to 11 eV, the mean ε₂, smoothed, has peaks of 9.1 at 5.7 eV and 7.2 at 7.7 eV."], "on_the_method": {"known_error": "We have no test with 4f electrons held in the core, and in our tests on 54 other crystals with direct gaps over 1.2 eV, it missed the refractive index measured below the gap by 3% on average."}}, "run_times": {"this_property": ["Our DFT code, HSE06 single point with band energies (22 atoms, 12 k-points, bands at 9 k-points): 6.3 min on 16 vCPUs (AMD EPYC).", "Our DFT code, r²SCAN single point with independent-particle optics, 2 runs (22 atoms, 36 k-points): 58 s (1 k-point for the optics, 84 empty bands) and 16 min (138 empty bands) on 4 vCPUs (AMD EPYC).", "Together these used 2.8 vCPU-hours."]}}